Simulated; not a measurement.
{"formula": "ScV2O6", "space_group": "Cm", "property": "surface energy and band edges", "of": {"face": "(2 0 -1)", "terminations": ["O, with V at 1.74 Å beneath it as cut", "O, with V at 1.70 Å beneath it as cut"]}, "method": {"name": "r²SCAN+U (U = 1 eV on V) on a slab", "program": "dft"}, "notes": ["The cut isn't flat, but goes round some atoms.", "The cut breaks 8.9 Sc–O (2.05 to 2.14 Å) and 8.9 V–O (2.15 to 2.33 Å) bonds per nm², for the two new faces together.", "The slab's two sides differ, so its energy and stress are their means, and any pair of numbers is in the order of the terminations.", "With a U, the d or f electrons at a face may have several states, and no other was sought.", "The slab is bare and stoichiometric. A learned potential (PET-OMat) chose its cut.", "The remaining notes are on the crystal's structure and ground state.", "r²SCAN+U can choose the wrong magnetic order, or give one to a crystal that really has none.", "A U can give moments to a compound with one d electron that really has none, as it does the metal SrVO₃, and VO₂, whose ions really pair."], "caution": "Some of these results are doubtful; see the notes after them.", "values": {"mean_surface_energy_J_per_m2": null, "ionisation_energy_eV": null, "electron_affinity_eV": null}, "structure": {"cell": {"a": 9.473, "b": 3.617, "c": 6.552, "beta": 115.88}, "sites": [["Sc", "2a", 0, 0, 0], ["V", "2a", 0.1463, 0, 0.6026], ["V", "2a", 0.7835, 0, 0.3406], ["O", "2a", 0.2289, 0, 0.3635], ["O", "2a", 0.304, 0, 0.8501], ["O", "2a", 0.6087, 0, 0.0609], ["O", "2a", 0.6545, 0, 0.5391], ["O", "2a", 0.9271, 0, 0.2522], ["O", "2a", 0.9847, 0, 0.6646]], "relaxed_in": "r²SCAN+U (U = 1 eV on V)", "starting_structure": "a calculated one from the Alexandria database", "slab": {"atoms": 90, "thickness_A": 22.6, "surface_cell": {"a": 6.44, "b": 7.23, "gamma": 73.7}}}, "ground_state": {"method": "r²SCAN+U", "program": "dft", "energy_above_hull_meV_per_atom": 54, "magnetic_order": "antiferromagnetic"}, "notes_on_the_results": {"notes": ["Those differ slightly, which adds to the error of any difference between the runs, and can by itself fail a check.", "As cut, the slab has an electric field inside, from a polar cut or from charge that passes between its sides, and it wasn't relaxed. Another termination of this face needn't have one. Such a field tilts a slab's levels, and makes its energy depend on its thickness. So its figures are unreliable, and none is given as a value."], "on_the_method": {"known_error": "None applies, since it gives no value."}}, "run_times": {"this_property": ["The learned potential PET-OMat, first guess at the structure, which DFT may not use (18 atoms): 11 s on 4 vCPUs (AMD EPYC).", "The learned potential PET-OMat, screening and relaxations of candidate slabs, 6 runs: from 11 s (at most 96 atoms) to 6.6 min (at most 96 atoms, 12 faces) on 16 vCPUs, summing to 19 min.", "r²SCAN+U single point (90 atoms, 12 k-points, spin-polarised, cell with vacuum): 31 min on 16 vCPUs (Intel Xeon).", "r²SCAN+U single point, 12 runs (spin-polarised): from 6 s (18 atoms, 72 k-points) to 11 min (90 atoms, 72 k-points, cell with vacuum) on 16 vCPUs, summing to 27 min.", "r²SCAN+U single point, out of memory (90 atoms, 77 k-points, spin-polarised, cell with vacuum): 54 s on 32 vCPUs (Intel Xeon).", "r²SCAN+U relaxation in a fixed cell, 3 runs (spin-polarised): from 73 s (18 atoms, 112 k-points, 7 steps) to 8.7 min (162 atoms, 3 k-points, cell with vacuum, 8 steps) on 16 vCPUs (Intel Xeon), summing to 15 min.", "r²SCAN+U single point with band energies, 2 runs (spin-polarised): 15 s (18 atoms, 48 k-points, bands at 1 k-point) and 16 min (162 atoms, 10 k-points, bands at 17 k-points, cell with vacuum) on 16 vCPUs (Intel Xeon).", "HSE06 single point with band energies (18 atoms, 48 k-points, bands at 4 k-points, spin-polarised): 50 s on 16 vCPUs (AMD EPYC).", "HSE06 single point (108 atoms, 3 k-points, spin-polarised, cell with vacuum): 2.9 h on 32 vCPUs (Intel Xeon).", "Together these used 121 vCPU-hours.", "These runs were for 4 cuts of its faces together."]}}